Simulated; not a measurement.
{"formula": "Sc6Ge2SiS3", "space_group": "C2/m", "property": "plasma frequency and Fermi velocity", "method": {"name": "r²SCAN", "program": "The DFT code and BoltzTraP2 26.3.1", "known_error": "In our tests on 28 metals, its plasma frequencies missed the measured ones by 13% in the median and were mostly too high, most of all in the magnets Fe and FeSn, at 1.7 and 2.6 times the measured."}, "notes": ["BoltzTraP2 interpolated the bands from 1897 irreducible k-points. The sums over the Fermi surface are at 300 K, without spin–orbit coupling. The plasma frequency is Drude's, unscreened. All electrons are taken to have one mean free path λ, which isn't calculated. Correlations that make electrons heavier are left out."], "structure": {"cell": {"a": 16.652, "b": 3.77, "c": 7.66, "beta": 104.53}, "sites": [["Sc", "4i", 0.1666, 0, 0.5831], ["Sc", "4i", 0.1659, 0, 0.0827], ["Sc", "4i", 0.4998, 0, 0.2485], ["Ge", "4i", 0.3334, 0, 0.6671], ["Si", "2a", 0, 0, 0], ["S", "2c", 0, 0, 0.5], ["S", "4i", 0.3333, 0, 0.1668]], "relaxed_in": "r²SCAN", "starting_structure": "a calculated one from the Alexandria database"}, "values": {"plasma_frequency_eV": 2.82, "rms_fermi_velocity_1e5_m_per_s": 5.37, "resistivity_times_mean_free_path_1e-16_ohm_m2": 34.7, "lowest_plasma_frequency_eV": 2.42, "highest_plasma_frequency_eV": 3.05, "resistivity_times_mean_free_path_along_best_axis_1e-16_ohm_m2": 29.6, "resistivity_times_mean_free_path_along_worst_axis_1e-16_ohm_m2": 46.5}, "ground_state": {"method": "r²SCAN", "program": "dft", "energy_above_hull_meV_per_atom": 53, "magnetic_order": "none"}, "notes_on_the_results": {"notes": ["The plasma frequency is 3.05 eV at 16° from [101], 2.95 along b and 2.42 at 26° from [10−1], with a root mean square of 2.82. On their own k-mesh, these sums have 0.21 states per eV and atom at the Fermi level.", "The resistivity times λ is 29.6 × 10⁻¹⁶ Ω m² at 16° from [101], 32.2 along b and 46.5 at 25° from [10−1], with a harmonic mean of 34.7."]}, "run_times": {"this_property": ["r²SCAN single point with band energies, 8 runs (12 atoms, 192 k-points): from 9 s (bands at 86 k-points) to 21 s (bands at 948 k-points) on 16 vCPUs (AMD EPYC), summing to 2.2 min.", "BoltzTraP2, band interpolation and Boltzmann transport, 4 runs (12 atoms, 8 bands): from 4 s (86 irreducible k-points) to 22 s (1,897 irreducible k-points) on 4 vCPUs (AMD EPYC), summing to 36 s.", "Together these used 37 vCPU-minutes."]}}